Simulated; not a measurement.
{"formula": "BaYbCo4O7", "space_group": "Cc", "property": "magnetic ordering temperature, exchange couplings and magnons", "method": {"name": "r²SCAN linear response, with a classical Monte Carlo", "program": "The DFT code and UppASD 6.0.2", "known_error": "On insulators it came within a fifth of the measured ordering temperature for 10 of 16 in our first test, but within a quarter for only 3 of 11 in a second, where it gave 0.5 to 5 times the measured one."}, "notes": ["The spins are turned slightly, with all the electrons free to relax, and the energy is mapped on E = −Σ J e·e over pairs of unit vectors, so a positive J favours parallel spins.", "The response is on a k-mesh of 256 points, with 272 empty bands and a smearing of 0.1 eV.", "The response leaves out the U with which the crystal was relaxed.", "The Curie–Weiss temperature is much rougher than an ordering temperature, and can have the wrong sign where couplings compete.", "An element's sites are numbered as they come in the structure.", "The remaining notes are on the crystal's structure and ground state.", "r²SCAN binds trivalent Yb too weakly, by about 0.6 eV for each Yb atom beyond its usual error, and divalent YbCl₂ by 0.4, in our tests against measurement. It also puts Yb's filled 4f levels too high, which narrows the gap of a compound of divalent Yb or closes it.", "Beside the open 4f shell of trivalent Ce, Eu or Yb, the gap in r²SCAN+U usually opens at the 4f levels, and was 4 to 8 times too narrow in our tests on five oxides.", "r²SCAN+U can choose the wrong magnetic order, or give one to a crystal that really has none.", "With a U, an order of the d orbitals can distort a crystal far more than it really does."], "structure": {"cell": {"a": 6.271, "b": 10.84, "c": 10.271, "beta": 90.37}, "sites": [["Ba", "4a", 0, 0.1669, 0], ["Yb", "4a", 0.0065, 0.1668, 0.379], ["Co", "4a", 0.008, 0.4949, 0.4403], ["Co", "4a", 0.2605, 0.0922, 0.6856], ["Co", "4a", 0.2736, 0.4201, 0.1893], ["Co", "4a", 0.4896, 0.1708, 0.187], ["O", "4a", 0.0045, 0.4969, 0.2475], ["O", "4a", 0.0394, 0.0049, 0.7563], ["O", "4a", 0.2662, 0.2613, 0.2737], ["O", "4a", 0.273, 0.2601, 0.7331], ["O", "4a", 0.2819, 0.1034, 0.5067], ["O", "4a", 0.2852, 0.4445, 0.0005], ["O", "4a", 0.4342, 0.1701, 0.0005]], "relaxed_in": "r²SCAN+U (U = 2.3 eV on Co)", "starting_structure": "a measured one from the Crystallography Open Database"}, "values": {"curie_temperature_K": null}, "ground_state": {"method": "r²SCAN+U", "program": "dft", "energy_above_hull_meV_per_atom": 0, "magnetic_order": "ferrimagnetic"}, "notes_on_the_results": {"notes": ["Because of the f moments of Yb, none of the figures below is given as a value.", "In this calculation it is a metal, although the ground state has a gap, so what follows are a metal's couplings and may be far from the insulator's. Its spins are Co1 2.79, Co2 4.37, Co3 2.97 and Co4 3.19 μB, with what they induce around them. The moments on Yb (0.84 μB), O2 (0.12 μB), O4 (0.26 μB), O5 (0.12 μB) and O6 (0.13 μB) count as induced, and not as spins. Spin–orbit coupling is left out, and the functional describes the f moments of Yb badly, so what follows may be far from the truth.", "The chief couplings in meV, each with the first atom's number of such neighbours and how their spins lie: Co3–Co4 −20.8 (1 at 3.02 Å, opposed), −13.6 (1 at 3.25 Å, opposed); Co2–Co3 −33.4 (1 at 3.06 Å, opposed), −28.9 (1 at 3.22 Å, opposed); Co2–Co4 −7.7 (1 at 3.08 Å, parallel); Co1–Co4 −4.5 (1 at 3.11 Å, opposed), −14.9 (1 at 3.23 Å, opposed); Co1–Co2 −6.5 (1 at 3.15 Å, opposed), −10.2 (1 at 3.18 Å, opposed); Co1–Co3 −9.2 (1 at 3.18 Å, parallel), −6.5 (1 at 3.18 Å, parallel).", "All of one atom's couplings add up to: Co1 +28.4, Co2 +85.7, Co3 +74.5, Co4 +46.3 meV. In such a sum each counts as positive where it favours this order. The model fades them out between 7 and 14 Å, and each sum is of the faded ones, though the chief couplings are given whole. In the model, parallel spins lie 71 meV per spin above this order, with the structure held.", "In the model this order is stable against every small turn, so no spiral, canting or other order lies lower.", "In a classical Monte Carlo (UppASD) it orders at 123 K, against 273 K in mean field. The Curie–Weiss temperature is −303 K. In a ferrimagnet the Curie–Weiss temperature describes only the susceptibility far above the transition, and says little about the transition itself.", "Magnons, by UppASD's linear spin-wave theory without anisotropy: their band is 49 meV wide, and the stiffness D of ħω = Dq² is 339 meV Å², the geometric mean of three principal values that run from 270 to 460. That is an exchange stiffness A of 1.4 pJ/m. The higher magnons would be broadened by the electrons' spin flips.", "The remaining notes are on the crystal's structure and ground state.", "The crystal's relaxation began in space group P31c with 26 atoms in the primitive cell, and didn't keep that symmetry.", "One structure of this formula that might lie lower, BaYbCo₄O₇ (from the Materials Project, space group Pna2_1, with 52 atoms in its primitive cell), went uncalculated, so the energy above the hull may be too low."]}, "run_times": {"this_property": ["r²SCAN single point (26 atoms, 48 k-points, spin-polarised, light settings): 2.8 min on 16 vCPUs (AMD EPYC).", "r²SCAN single point with exchange couplings (26 atoms, 256 k-points, spin-polarised): 3.9 h on 32 vCPUs (AMD EPYC).", "UppASD, classical Heisenberg Monte Carlo temperature scan with the model's ground state and spin waves (8 spins and 1,062 couplings per cell, supercells of some thousands of spins): 16 s on 16 vCPUs (Intel Xeon).", "Together these used 125 vCPU-hours."]}}